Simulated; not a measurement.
{"formula": "CsRb3Au2P2", "space_group": "Pm", "property": "band gap", "method": {"name": "HSE06, without phonons or spin–orbit coupling, but for the values that name the coupling", "program": "dft", "known_error": "In our tests on 150 semiconductors to which it gave 1 to 4 eV, HSE06 missed the measured gap by 0.3 eV on average, and was up to about 1 eV too narrow in ionic ones."}, "notes": ["The change that spin–orbit coupling makes to the gap is from HSE06 made self-consistent with it.", "In our tests on 16 gaps under 4 eV, HSE06 with the coupling was 0.2 eV narrower than measured on average, and it can be 1 eV narrower in an ionic crystal."], "structure": {"cell": {"a": 6.341, "b": 6.34, "c": 6.513, "beta": 107.67}, "sites": [["Cs", "1a", 0, 0, 0], ["Rb", "1a", 0.3481, 0, 0.6629], ["Rb", "1b", 0.0667, 0.5, 0.356], ["Rb", "1b", 0.7218, 0.5, 0.6927], ["Au", "2c", 0.5374, 0.2511, 0.1795], ["P", "1a", 0.7615, 0, 0.4272], ["P", "1b", 0.3054, 0.5, 0.9354]], "relaxed_in": "r²SCAN+rVV10", "starting_structure": "a calculated one from the Open Quantum Materials Database"}, "values": {"band_gap_eV": 1.41, "gap_type": "direct", "valence_top_at": "Γ", "conduction_bottom_at": "Γ", "least_direct_gap_eV": 1.41, "band_gap_with_spin_orbit_eV": 1.34, "least_direct_gap_with_spin_orbit_eV": 1.34}, "ground_state": {"method": "r²SCAN+rVV10", "program": "dft", "energy_above_hull_meV_per_atom": 6, "band_gap_eV": 1.03, "band_gap_with_spin_orbit_eV": 0.97, "magnetic_order": "none"}, "run_times": {"this_property": ["HSE06 single point with band energies (8 atoms, 72 k-points, bands at 3 k-points): 23 s on 16 vCPUs (Intel Xeon).", "HSE06 single point (8 atoms, 20 k-points): 5 s on 16 vCPUs (AMD EPYC).", "HSE06+SOC single point (8 atoms, 20 k-points): 41 s on 16 vCPUs (Intel Xeon).", "Together these used 18 vCPU-minutes."]}}